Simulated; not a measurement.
{"series": "N (between the sites) paired with another guest in Cu", "what_changes": "the other guest", "about": "These values are gathered from the members' own records, and the series may have further members that aren't given here. A pair of members is compared in the methods that have both. The methods disagree on it if two put it in opposite orders, each by more than any stated margin, and it's otherwise too close to tell if one is within that margin. Signs are counted likewise. A percentage is null where the mean size is within the margin. Agreement between methods doesn't show that they're right.", "quantities": [{"quantity": "the greatest binding energy among the forms calculated, positive where the two attract, in eV", "methods_and_checks": ["Plane-wave PAW DFT in VASP 6.6.1, at 0 K and with no zero-point energy, in one periodic supercell of the ideal crystal. The learned potential PET-MAD proposed starts, and r²SCAN relaxed them. PBEsol and RPBE are single points on those structures, scaled to each one's own volume, and might themselves prefer others. All three share r²SCAN's corrections for a denser k-mesh and for elastic images. Against five measured pairs of substitutional metals in Cu and Ag, r²SCAN's mean error is 0.03 eV (29%), and it missed our mark on their differences, so close members may be out of order. It binds six measured pairs with interstitial guests in Nb and Ta 8 to 80% too weakly, which met our mark for two interstitials, and missed it for an interstitial with a substitutional guest. Compounds haven't been checked. In three tests in Al and Cu, a larger cell moved r²SCAN's values by 0.001 to 0.08 eV (2 to 60%)."], "members": [{"member": "Ag (in place of Cu)", "note": "r²SCAN's are 3.06 Å apart.", "r²SCAN": 0.099, "PBEsol": 0.087, "RPBE": 0.076}, {"member": "Al (in place of Cu)", "note": "r²SCAN's are 1.85 Å apart.", "r²SCAN": 0.38, "PBEsol": 0.346, "RPBE": 0.407}, {"member": "B (between the sites)", "note": "r²SCAN's are 1.37 Å apart. Its own record lists doubts.", "r²SCAN": 0.331, "PBEsol": 0.271, "RPBE": 0.547}, {"member": "C (between the sites)", "note": "r²SCAN's are 3.75 Å apart. Its own record lists doubts.", "r²SCAN": 0.141, "PBEsol": 0.122, "RPBE": 0.13}, {"member": "Cl (in place of Cu)", "note": "r²SCAN's are 3.25 Å apart.", "r²SCAN": 0.331, "PBEsol": 0.273, "RPBE": 0.262}, {"member": "Co (in place of Cu)", "note": "r²SCAN's are 1.79 Å apart. Its own record lists doubts.", "r²SCAN": 0.399, "PBEsol": 0.773, "RPBE": 0.655}, {"member": "F (in place of Cu)", "note": "r²SCAN's are 2.62 Å apart.", "r²SCAN": 0.337, "PBEsol": 0.281, "RPBE": 0.257}, {"member": "H (between the sites)", "note": "r²SCAN's are 4.38 Å apart.", "r²SCAN": 0.005, "PBEsol": 0.006, "RPBE": 0.006}, {"member": "Ir (in place of Cu)", "note": "r²SCAN's are 4.07 Å apart. Its own record lists doubts.", "r²SCAN": 0.004, "PBEsol": 0.023, "RPBE": 0.054}, {"member": "Mg (in place of Cu)", "note": "r²SCAN's are 2.00 Å apart.", "r²SCAN": 0.394, "PBEsol": 0.339, "RPBE": 0.367}, {"member": "Mn (in place of Cu)", "note": "r²SCAN's are 1.85 Å apart.", "r²SCAN": 0.574, "PBEsol": 0.801, "RPBE": 0.664}, {"member": "Mo (in place of Cu)", "note": "r²SCAN's are 1.84 Å apart.", "r²SCAN": 1.361, "PBEsol": 1.342, "RPBE": 1.409}, {"member": "N (between the sites)", "note": "r²SCAN's are 3.71 Å apart. Its own record lists doubts.", "r²SCAN": 0.15, "PBEsol": 0.124, "RPBE": 0.139}, {"member": "Ni (in place of Cu)", "note": "r²SCAN's are 1.80 Å apart.", "r²SCAN": 0.365, "PBEsol": 0.355, "RPBE": 0.329}, {"member": "O (between the sites)", "note": "r²SCAN's are 3.71 Å apart. Its own record lists doubts.", "r²SCAN": 0.079, "PBEsol": 0.059, "RPBE": 0.078}, {"member": "P (in place of Cu)", "note": "r²SCAN's are 1.67 Å apart. Its own record lists doubts.", "r²SCAN": 0.471, "PBEsol": 0.448, "RPBE": 0.513}, {"member": "Rh (in place of Cu)", "note": "r²SCAN's are 1.93 Å apart.", "r²SCAN": 0.118, "PBEsol": 0.16, "RPBE": 0.158}, {"member": "Ru (in place of Cu)", "note": "r²SCAN's are 1.86 Å apart. Its own record lists doubts.", "r²SCAN": 0.615, "PBEsol": 0.64, "RPBE": 0.648}, {"member": "S (in place of Cu)", "note": "r²SCAN's are 3.36 Å apart. Its own record lists doubts.", "r²SCAN": 0.181, "PBEsol": 0.136, "RPBE": 0.162}, {"member": "Si (in place of Cu)", "note": "r²SCAN's are 1.73 Å apart. Its own record lists doubts.", "r²SCAN": 0.421, "PBEsol": 0.391, "RPBE": 0.508}, {"member": "Ta (in place of Cu)", "note": "r²SCAN's are 1.90 Å apart. Its own record lists doubts.", "r²SCAN": 1.361, "PBEsol": 1.289, "RPBE": 1.395}, {"member": "Ti (in place of Cu)", "note": "r²SCAN's are 1.83 Å apart. Its own record lists doubts.", "r²SCAN": 1.474, "PBEsol": 1.411, "RPBE": 1.453}, {"member": "V (in place of Cu)", "note": "r²SCAN's are 1.76 Å apart. Its own record lists doubts.", "r²SCAN": 1.42, "PBEsol": 1.58, "RPBE": 1.471}, {"member": "W (in place of Cu)", "note": "r²SCAN's are 1.86 Å apart.", "r²SCAN": 1.356, "PBEsol": 1.316, "RPBE": 1.413}, {"member": "Zn (in place of Cu)", "note": "r²SCAN's are 4.02 Å apart.", "r²SCAN": 0.006, "PBEsol": 0.009, "RPBE": 0.01}, {"member": "Zr (in place of Cu)", "note": "r²SCAN's are 1.99 Å apart. Its own record lists doubts.", "r²SCAN": 1.145, "PBEsol": 1.08, "RPBE": 1.177}], "agreement": {"margin": 0.02, "all methods": {"on_each_member's_sign": {"agree": 23, "disagree": 0, "too_close_to_tell": 3}, "on_each_pair's_order": {"agree": 291, "disagree": 13, "too_close_to_tell": 21}}, "PBEsol against r²SCAN": {"on_each_member's_sign": {"agree": 23, "disagree": 0, "too_close_to_tell": 3}, "on_each_pair's_order": {"agree": 298, "disagree": 8, "too_close_to_tell": 19}, "mean_difference": 0.00554, "mean_absolute_difference_as_percent_of_the_mean_size": 11.5, "mean_absolute_difference_in_changes_between_members_as_percent_of_their_mean_size": 16.6}, "RPBE against r²SCAN": {"on_each_member's_sign": {"agree": 23, "disagree": 0, "too_close_to_tell": 3}, "on_each_pair's_order": {"agree": 294, "disagree": 8, "too_close_to_tell": 23}, "mean_difference": 0.0296, "mean_absolute_difference_as_percent_of_the_mean_size": 10.1, "mean_absolute_difference_in_changes_between_members_as_percent_of_their_mean_size": 14.3}}}, {"quantity": "the binding energy of the closest form calculated (r²SCAN's lowest of any within 0.15 Å of the least distance), positive where the two attract, in eV", "methods_and_checks": ["Plane-wave PAW DFT in VASP 6.6.1, at 0 K and with no zero-point energy, in one periodic supercell of the ideal crystal. The learned potential PET-MAD proposed starts, and r²SCAN relaxed them. PBEsol and RPBE are single points on those structures, scaled to each one's own volume, and might themselves prefer others. All three share r²SCAN's corrections for a denser k-mesh and for elastic images. Against five measured pairs of substitutional metals in Cu and Ag, r²SCAN's mean error is 0.03 eV (29%), and it missed our mark on their differences, so close members may be out of order. It binds six measured pairs with interstitial guests in Nb and Ta 8 to 80% too weakly, which met our mark for two interstitials, and missed it for an interstitial with a substitutional guest. Compounds haven't been checked. In three tests in Al and Cu, a larger cell moved r²SCAN's values by 0.001 to 0.08 eV (2 to 60%)."], "members": [{"member": "Ag (in place of Cu)", "note": "r²SCAN's are 2.20 Å apart.", "r²SCAN": -0.428, "PBEsol": -0.435, "RPBE": -0.361}, {"member": "Al (in place of Cu)", "note": "r²SCAN's are 1.85 Å apart.", "r²SCAN": 0.38, "PBEsol": 0.346, "RPBE": 0.407}, {"member": "B (between the sites)", "note": "r²SCAN's are 1.37 Å apart. Its own record lists doubts.", "r²SCAN": 0.331, "PBEsol": 0.271, "RPBE": 0.547}, {"member": "C (between the sites)", "note": "r²SCAN's are 2.81 Å apart. Its own record lists doubts.", "r²SCAN": -0.327, "PBEsol": -0.344, "RPBE": -0.307}, {"member": "Cl (in place of Cu)", "note": "r²SCAN's are 2.69 Å apart.", "r²SCAN": 0.069, "PBEsol": 0.001, "RPBE": 0.04}, {"member": "Co (in place of Cu)", "note": "r²SCAN's are 1.79 Å apart. Its own record lists doubts.", "r²SCAN": 0.399, "PBEsol": 0.773, "RPBE": 0.655}, {"member": "F (in place of Cu)", "note": "r²SCAN's are 2.62 Å apart.", "r²SCAN": 0.337, "PBEsol": 0.281, "RPBE": 0.257}, {"member": "H (between the sites)", "note": "r²SCAN's are 2.70 Å apart.", "r²SCAN": -0.023, "PBEsol": -0.036, "RPBE": -0.022}, {"member": "Ir (in place of Cu)", "note": "r²SCAN's are 1.95 Å apart. Its own record lists doubts.", "r²SCAN": -0.022, "PBEsol": 0.023, "RPBE": 0.054}, {"member": "Mg (in place of Cu)", "note": "r²SCAN's are 2.00 Å apart.", "r²SCAN": 0.394, "PBEsol": 0.339, "RPBE": 0.367}, {"member": "Mn (in place of Cu)", "note": "r²SCAN's are 1.85 Å apart.", "r²SCAN": 0.574, "PBEsol": 0.801, "RPBE": 0.664}, {"member": "Mo (in place of Cu)", "note": "r²SCAN's are 1.84 Å apart.", "r²SCAN": 1.361, "PBEsol": 1.342, "RPBE": 1.409}, {"member": "N (between the sites)", "note": "r²SCAN's are 2.74 Å apart. Its own record lists doubts.", "r²SCAN": -0.251, "PBEsol": -0.277, "RPBE": -0.244}, {"member": "Ni (in place of Cu)", "note": "r²SCAN's are 1.80 Å apart.", "r²SCAN": 0.365, "PBEsol": 0.355, "RPBE": 0.329}, {"member": "O (between the sites)", "note": "r²SCAN's are 2.67 Å apart. Its own record lists doubts.", "r²SCAN": 0.049, "PBEsol": 0.018, "RPBE": 0.023}, {"member": "P (in place of Cu)", "note": "r²SCAN's are 1.67 Å apart. Its own record lists doubts.", "r²SCAN": 0.471, "PBEsol": 0.448, "RPBE": 0.513}, {"member": "Rh (in place of Cu)", "note": "r²SCAN's are 1.93 Å apart.", "r²SCAN": 0.118, "PBEsol": 0.16, "RPBE": 0.158}, {"member": "Ru (in place of Cu)", "note": "r²SCAN's are 1.86 Å apart. Its own record lists doubts.", "r²SCAN": 0.615, "PBEsol": 0.64, "RPBE": 0.648}, {"member": "S (in place of Cu)", "note": "r²SCAN's are 2.74 Å apart. Its own record lists doubts.", "r²SCAN": -0.227, "PBEsol": -0.281, "RPBE": -0.138}, {"member": "Si (in place of Cu)", "note": "r²SCAN's are 1.73 Å apart. Its own record lists doubts.", "r²SCAN": 0.421, "PBEsol": 0.391, "RPBE": 0.508}, {"member": "Ta (in place of Cu)", "note": "r²SCAN's are 1.90 Å apart. Its own record lists doubts.", "r²SCAN": 1.361, "PBEsol": 1.289, "RPBE": 1.395}, {"member": "Ti (in place of Cu)", "note": "r²SCAN's are 1.83 Å apart. Its own record lists doubts.", "r²SCAN": 1.474, "PBEsol": 1.411, "RPBE": 1.453}, {"member": "V (in place of Cu)", "note": "r²SCAN's are 1.76 Å apart. Its own record lists doubts.", "r²SCAN": 1.42, "PBEsol": 1.58, "RPBE": 1.471}, {"member": "W (in place of Cu)", "note": "r²SCAN's are 1.86 Å apart.", "r²SCAN": 1.356, "PBEsol": 1.316, "RPBE": 1.413}, {"member": "Zn (in place of Cu)", "note": "r²SCAN's are 1.99 Å apart.", "r²SCAN": -0.09, "PBEsol": -0.113, "RPBE": -0.065}, {"member": "Zr (in place of Cu)", "note": "r²SCAN's are 1.99 Å apart. Its own record lists doubts.", "r²SCAN": 1.145, "PBEsol": 1.08, "RPBE": 1.177}], "agreement": {"margin": 0.02, "all methods": {"on_each_member's_sign": {"agree": 23, "disagree": 1, "too_close_to_tell": 2}, "on_each_pair's_order": {"agree": 299, "disagree": 12, "too_close_to_tell": 14}}, "PBEsol against r²SCAN": {"on_each_member's_sign": {"agree": 23, "disagree": 1, "too_close_to_tell": 2}, "on_each_pair's_order": {"agree": 306, "disagree": 6, "too_close_to_tell": 13}, "mean_difference": 0.00412, "mean_absolute_difference_as_percent_of_the_mean_size": 11.7, "mean_absolute_difference_in_changes_between_members_as_percent_of_their_mean_size": 13.6}, "RPBE against r²SCAN": {"on_each_member's_sign": {"agree": 25, "disagree": 1}, "on_each_pair's_order": {"agree": 301, "disagree": 8, "too_close_to_tell": 16}, "mean_difference": 0.0415, "mean_absolute_difference_as_percent_of_the_mean_size": 10.8, "mean_absolute_difference_in_changes_between_members_as_percent_of_their_mean_size": 11.3}}}]}